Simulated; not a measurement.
{"material": "amorphous Hf₀.₇Si₀.₃O₁.₇₁N₀.₁₉ on 4H-SiC", "family": "amorphous insulators on GaN and silicon carbide", "design": {"channel": "4H-SiC", "host": "Hf", "guest": "Si", "share": 0.3, "nitrogen": 0.1}, "what": "one cell of amorphous Hf₀.₇Si₀.₃O₁.₇₁N₀.₁₉", "formula": "Hf25N6O63Si11", "method": "Quenched from the melt with the learned potential PET-MAD, which also gave the vibrations, and relaxed with its cell in r²SCAN (our DFT code). The gap with vibrations is from one snapshot, so its difference from the gap at rest is noisy. A gap is at Γ. It passes over one filled level for every 20 anions, and up to as many empty ones that are spread over fewer than ten atoms. The optical permittivity is from r²SCAN in VASP.", "check_against_measurements": {"summary": "Barriers for holes were compared with 18 photoemission values from three groups, mostly of simple oxides on GaN. A change of insulator within one group's values was 0.63 eV off, against 1.03 eV for predicting no change, but among the metal oxides alone it was hardly better than predicting no change. Barriers for electrons failed the same check (1.6 eV off, no better than no change), and oxynitrides, the interface's own dipole and the other properties are unchecked.", "properties": {"barrier for holes": {"bar": "missed, with an error in a change of 0.63 eV, where 0.5 was allowed and predicting no change gives 1.03", "least_change_taken_as_resolved": "0.65 eV"}}, "failed": {"barrier for electrons": "an error in a change of 1.63 eV, against a bar of 0.50 and 1.60 for predicting no change"}}, "known_limit": "Against 12 measured cases on GaN and SiC, ten of this method's conduction edges were within about 0.8 eV, as often high as low. MgO's was about 3 eV too low, and that of an oxide of Al and Ti 1.5 eV too high. So a change in the barrier for electrons between insulators was no better than predicting none.", "caveats": ["By our own rule, a cell is partly crystallised if its cations' strongest Bragg peak is over half a perfect crystal's. Glassy ones have 0.15 to 0.4 of it, and some lie between.", "The hybrid's gaps of these glasses can miss those of real films by about 2 eV either way. Silica's is 9.9 eV against a measured 8.9 (Afanas'ev and Stesmans, 2000), and MgO's barriers on GaN are 2.3 eV for holes and 0.1 for electrons, against a measured 1.2 and 2.8 (Supardan and colleagues, 2019)."], "quench_ps": 13.8, "partly_crystallised": false, "density_g_cm3": 6.412, "optical_permittivity_zz": 3.46, "gap_ev": {"r2scan": 4.313, "hse06": 5.24, "dielectric_dependent_pbe0": 6.329, "dielectric_dependent_pbe0_with_vibrations": 6.244}, "cations": {"Hf": {"anions_around": 5.92, "median_bond_angstrom": 2.086}, "Si": {"anions_around": 4.091, "median_bond_angstrom": 1.645}}, "largest_force_left_ev_angstrom": 0.051, "structure_from_learned_potential": {"lattice_angstrom": [[11.516, 0.0, 0.0], [0.0, 11.516, 0.0], [0.0, 0.0, 11.516]], "sites_fractional": [["Hf", 0.6083, 0.5194, 0.7917], ["O", 0.0847, 0.2603, 0.6825], ["Hf", 0.0524, 0.4917, 0.3522], ["Si", 0.8476, 0.3625, 0.8654], ["Hf", 0.0805, 0.4348, 0.6991], ["O", 0.4002, 0.3242, 0.1721], ["O", 0.259, 0.4586, 0.6861], ["Hf", 0.4777, 0.9116, 0.9926], ["Si", 0.7726, 0.7406, 0.7779], ["O", 0.0488, 0.5972, 0.9586], ["Si", 0.1509, 0.1325, 0.0431], ["O", 0.8226, 0.9458, 0.5788], ["N", 0.4328, 0.0389, 0.5714], ["O", 0.3081, 0.8789, 0.0909], ["O", 0.4351, 0.5101, 0.8143], ["O", 0.9037, 0.3828, 0.9956], ["O", 0.6782, 0.4895, 0.6275], ["Hf", 0.0678, 0.4052, 0.0221], ["O", 0.1438, 0.0159, 0.1261], ["N", 0.5194, 0.0381, 0.8681], ["O", 0.5957, 0.3379, 0.4823], ["Hf", 0.3541, 0.6055, 0.6633], ["O", 0.2155, 0.4609, 0.336], ["Hf", 0.8259, 0.1272, 0.699], ["Hf", 0.3688, 0.9688, 0.2388], ["O", 0.0358, 0.6389, 0.4395], ["Si", 0.7611, 0.5607, 0.2616], ["O", 0.6545, 0.0671, 0.7039], ["O", 0.9867, 0.024, 0.7327], ["O", 0.7352, 0.2664, 0.653], ["O", 0.9295, 0.4426, 0.7814], ["O", 0.0761, 0.5077, 0.1626], ["Si", 0.1001, 0.6834, 0.5551], ["O", 0.3102, 0.1877, 0.7592], ["Hf", 0.0536, 0.2413, 0.5026], ["O", 0.175, 0.3889, 0.8827], ["O", 0.7926, 0.0195, 0.8537], ["Hf", 0.7001, 0.735, 0.0286], ["Hf", 0.2966, 0.1057, 0.4663], ["O", 0.6233, 0.826, 0.5155], ["O", 0.0825, 0.0999, 0.9215], ["O", 0.479, 0.3115, 0.6768], ["Hf", 0.0024, 0.6667, 0.119], ["Hf", 0.3388, 0.3569, 0.8142], ["O", 0.7425, 0.8579, 0.2587], ["Hf", 0.4801, 0.1289, 0.7145], ["O", 0.3429, 0.1261, 0.2868], ["N", 0.3655, 0.2809, 0.4687], ["Hf", 0.8566, 0.9852, 0.2423], ["O", 0.0583, 0.4179, 0.525], ["O", 0.7018, 0.6195, 0.3784], ["O", 0.7846, 0.1347, 0.2781], ["O", 0.9139, 0.1458, 0.5352], ["Si", 0.7095, 0.3656, 0.5642], ["Hf", 0.4353, 0.2062, 0.0592], ["O", 0.374, 0.8037, 0.644], ["O", 0.8983, 0.7914, 0.8203], ["N", 0.7027, 0.6529, 0.8693], ["O", 0.5429, 0.7909, 0.1173], ["O", 0.4525, 0.5003, 0.5411], ["Si", 0.4647, 0.3554, 0.5392], ["O", 0.0694, 0.8183, 0.5822], ["O", 0.4617, 0.2981, 0.921], ["O", 0.1064, 0.253, 0.098], ["Hf", 0.2955, 0.3138, 0.3112], ["Hf", 0.1539, 0.0993, 0.7392], ["N", 0.0902, 0.8483, 0.9536], ["O", 0.972, 0.9626, 0.3658], ["O", 0.5071, 0.9119, 0.3244], ["O", 0.6837, 0.8585, 0.7438], ["O", 0.8986, 0.5924, 0.2522], ["Hf", 0.065, 0.7153, 0.8369], ["O", 0.8704, 0.2286, 0.8309], ["Hf", 0.4394, 0.879, 0.4976], ["Hf", 0.9997, 0.9692, 0.5342], ["O", 0.8131, 0.3809, 0.4742], ["Hf", 0.6007, 0.7679, 0.2833], ["N", 0.1455, 0.078, 0.5595], ["Hf", 0.8143, 0.2957, 0.3256], ["O", 0.0524, 0.6176, 0.6778], ["O", 0.7123, 0.4025, 0.8622], ["O", 0.1117, 0.7871, 0.1733], ["Si", 0.3135, 0.8327, 0.77], ["O", 0.2418, 0.9506, 0.771], ["O", 0.6773, 0.6279, 0.1683], ["Si", 0.7278, 0.8502, 0.6029], ["O", 0.5345, 0.6535, 0.6796], ["O", 0.4804, 0.0419, 0.1164], ["O", 0.2359, 0.6512, 0.5464], ["O", 0.7778, 0.7166, 0.6346], ["O", 0.2857, 0.1493, 0.0099], ["O", 0.4842, 0.7028, 0.4125], ["O", 0.166, 0.2113, 0.3745], ["Hf", 0.9533, 0.9711, 0.9163], ["O", 0.2359, 0.7109, 0.783], ["O", 0.4064, 0.8163, 0.8719], ["Hf", 0.5928, 0.6222, 0.5222], ["O", 0.7421, 0.4237, 0.2418], ["O", 0.9783, 0.3272, 0.3293], ["O", 0.9051, 0.9953, 0.0777], ["Si", 0.6552, 0.9837, 0.8316], ["O", 0.8634, 0.7458, 0.0608], ["O", 0.2999, 0.9314, 0.4017], ["Si", 0.1633, 0.8797, 0.079], ["O", 0.6533, 0.8875, 0.9522]]}, "structure_after_r2scan": {"lattice_angstrom": [[11.502, 0.111, 0.025], [0.111, 11.667, -0.148], [0.025, -0.148, 11.318]], "sites_fractional": [["Hf", 0.6054, 0.5269, 0.804], ["O", 0.0749, 0.2677, 0.6837], ["Hf", 0.0537, 0.4794, 0.3511], ["Si", 0.8482, 0.3686, 0.8654], ["Hf", 0.0789, 0.4395, 0.6983], ["O", 0.4022, 0.2961, 0.1426], ["O", 0.2567, 0.4674, 0.6786], ["Hf", 0.4804, 0.9059, 0.0008], ["Si", 0.776, 0.7352, 0.7842], ["O", 0.0603, 0.5987, 0.9625], ["Si", 0.1608, 0.131, 0.0395], ["O", 0.8287, 0.933, 0.5868], ["N", 0.4398, 0.0587, 0.5743], ["O", 0.3093, 0.87, 0.0937], ["O", 0.4328, 0.5103, 0.8201], ["O", 0.9113, 0.3684, 0.9957], ["O", 0.6729, 0.4788, 0.6414], ["Hf", 0.0742, 0.4006, 0.019], ["O", 0.1523, 0.0178, 0.1238], ["N", 0.5291, 0.0482, 0.8855], ["O", 0.607, 0.3447, 0.4717], ["Hf", 0.3534, 0.6105, 0.6596], ["O", 0.2168, 0.4517, 0.3241], ["Hf", 0.8173, 0.1162, 0.6973], ["Hf", 0.3575, 0.9661, 0.2446], ["O", 0.0423, 0.6324, 0.4315], ["Si", 0.7652, 0.5634, 0.2691], ["O", 0.6526, 0.042, 0.7048], ["O", 0.9842, 0.0279, 0.7337], ["O", 0.6739, 0.2389, 0.664], ["O", 0.9296, 0.4541, 0.7895], ["O", 0.0792, 0.5007, 0.1608], ["Si", 0.1027, 0.6835, 0.549], ["O", 0.3057, 0.1958, 0.7342], ["Hf", 0.0344, 0.2431, 0.5057], ["O", 0.1771, 0.388, 0.875], ["O", 0.7937, 0.0246, 0.8604], ["Hf", 0.7113, 0.7423, 0.0423], ["Hf", 0.2945, 0.1212, 0.4717], ["O", 0.624, 0.8323, 0.5209], ["O", 0.0755, 0.1092, 0.9252], ["O", 0.4664, 0.3248, 0.6552], ["Hf", 0.0118, 0.6635, 0.1289], ["Hf", 0.3391, 0.3605, 0.7964], ["O", 0.7379, 0.8595, 0.2417], ["Hf", 0.5058, 0.1514, 0.7174], ["O", 0.3178, 0.121, 0.2871], ["N", 0.3801, 0.2848, 0.4362], ["Hf", 0.8485, 0.9889, 0.2413], ["O", 0.0538, 0.4198, 0.5251], ["O", 0.7141, 0.6321, 0.3876], ["O", 0.7759, 0.1386, 0.2826], ["O", 0.9023, 0.1329, 0.5379], ["Si", 0.6965, 0.3499, 0.5864], ["Hf", 0.4461, 0.1812, 0.0221], ["O", 0.3763, 0.8093, 0.6408], ["O", 0.9018, 0.7878, 0.8216], ["N", 0.7061, 0.6559, 0.8804], ["O", 0.542, 0.7841, 0.1185], ["O", 0.4556, 0.5059, 0.5276], ["Si", 0.4661, 0.3634, 0.5164], ["O", 0.0702, 0.8173, 0.5737], ["O", 0.4702, 0.2748, 0.8782], ["O", 0.1339, 0.2562, 0.1016], ["Hf", 0.2929, 0.3037, 0.2855], ["Hf", 0.1536, 0.1092, 0.7375], ["N", 0.0953, 0.8541, 0.9484], ["O", 0.9662, 0.9619, 0.3616], ["O", 0.5023, 0.9113, 0.3274], ["O", 0.6888, 0.8526, 0.7555], ["O", 0.9025, 0.5846, 0.2528], ["Hf", 0.0683, 0.7138, 0.8399], ["O", 0.8589, 0.242, 0.8053], ["Hf", 0.445, 0.8984, 0.5075], ["Hf", 0.001, 0.9681, 0.5322], ["O", 0.8206, 0.3409, 0.5218], ["Hf", 0.5993, 0.7695, 0.2887], ["N", 0.1372, 0.0841, 0.5571], ["Hf", 0.7917, 0.2942, 0.3496], ["O", 0.056, 0.6215, 0.6743], ["O", 0.7127, 0.4106, 0.8725], ["O", 0.1147, 0.7911, 0.1744], ["Si", 0.31, 0.8417, 0.7658], ["O", 0.235, 0.9572, 0.764], ["O", 0.6834, 0.6278, 0.1725], ["Si", 0.7289, 0.8463, 0.6105], ["O", 0.5334, 0.6526, 0.6847], ["O", 0.4687, 0.0356, 0.1233], ["O", 0.2403, 0.6556, 0.5401], ["O", 0.7735, 0.7096, 0.6373], ["O", 0.2899, 0.1319, 0.983], ["O", 0.4919, 0.702, 0.4153], ["O", 0.1616, 0.2311, 0.3893], ["Hf", 0.9586, 0.9746, 0.9149], ["O", 0.2391, 0.7186, 0.7804], ["O", 0.4054, 0.8322, 0.8675], ["Hf", 0.596, 0.6208, 0.5245], ["O", 0.7365, 0.4294, 0.2668], ["O", 0.9559, 0.3257, 0.3383], ["O", 0.9089, 0.9978, 0.0801], ["Si", 0.6586, 0.9807, 0.8432], ["O", 0.8774, 0.7425, 0.0662], ["O", 0.3011, 0.9439, 0.4156], ["Si", 0.1653, 0.8792, 0.0777], ["O", 0.6594, 0.8912, 0.9645]]}, "run_times": ["r²SCAN and HSE06 on the channel's crystal in our DFT code (8 atoms): 8 s on 16 vCPUs (Intel Xeon).", "melt, quench and vibrations of the glass with PET-MAD, 6 runs (105 atoms): 1,782 to 2,301 s each on 4 vCPUs (AMD EPYC).", "r²SCAN relaxation of the glass in our DFT code, 6 runs (105 atoms): 285 to 646 s each on 16 vCPUs (Intel Xeon).", "levels of the glass in our DFT code, once with HSE06 and twice with dielectric-dependent PBE0, 6 runs (105 atoms): 601 to 1,326 s each on 16 vCPUs (Intel Xeon).", "melt and quench of the insulator on the channel with PET-MAD, 10 runs (278 atoms): 1,133 to 2,535 s each on 16 vCPUs (AMD EPYC).", "r²SCAN relaxation of the stack in our DFT code, 10 runs (374 atoms): 211 to 961 s each on 16 vCPUs (Intel Xeon)."]}